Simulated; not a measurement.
{"formula": "Ca4TiSn3Si4O20", "space_group": "P-1", "property": "band gap", "method": {"name": "HSE06, without phonons or spin–orbit coupling, but for the values that name the coupling", "program": "dft"}, "notes": ["Whether the gap is direct is left open, since the calculated cell is nearly 2 copies of a smaller one, whose bands it folds together.", "The change that spin–orbit coupling makes to the gap is from HSE06 made self-consistent with it."], "structure": {"cell": {"a": 6.658, "b": 7.944, "c": 7.902, "alpha": 67.85, "beta": 86.32, "gamma": 86.91}, "sites": [["Ca", "2i", 0.1036, 0.5569, 0.223], ["Ca", "2i", 0.373, 0.9601, 0.2853], ["Ti", "1a", 0, 0, 0], ["Sn", "1h", 0.5, 0.5, 0.5], ["Sn", "2i", 0.2491, 0.7506, 0.7521], ["Si", "2i", 0.1252, 0.1924, 0.5571], ["Si", "2i", 0.3745, 0.3048, 0.9438], ["O", "2i", 0.03, 0.2343, 0.3591], ["O", "2i", 0.0423, 0.8577, 0.2705], ["O", "2i", 0.1196, 0.8013, 0.9593], ["O", "2i", 0.2071, 0.473, 0.9015], ["O", "2i", 0.2135, 0.3899, 0.5326], ["O", "2i", 0.2704, 0.1128, 0.9724], ["O", "2i", 0.2952, 0.0277, 0.5956], ["O", "2i", 0.3768, 0.7119, 0.5386], ["O", "2i", 0.4508, 0.6505, 0.2225], ["O", "2i", 0.472, 0.264, 0.14]], "relaxed_in": "r²SCAN", "starting_structure": "a calculated one from the Materials Project"}, "values": {"band_gap_eV": 5.15, "gap_type": null, "least_direct_gap_eV": null, "band_gap_with_spin_orbit_eV": 5.15}, "ground_state": {"method": "r²SCAN", "program": "dft", "energy_above_hull_meV_per_atom": 1, "band_gap_eV": 3.77, "band_gap_with_spin_orbit_eV": 3.77, "magnetic_order": "none"}, "notes_on_the_results": {"on_the_method": {"known_error": "In our tests on 35 oxides of early transition metals to which it gave over 4 eV, HSE06's gap was always wider than the measured one, mostly an edge of absorption, by 1.0 eV on average."}}, "run_times": {"this_property": ["HSE06 single point with band energies, 2 runs (32 atoms): 25 s (12 k-points, bands at 1 k-point) and 41 s (18 k-points, bands at 7 k-points) on 16 vCPUs (AMD EPYC).", "HSE06+SOC single point with band energies (32 atoms, 12 k-points, bands at 1 k-point): 2.1 min on 32 vCPUs (AMD EPYC).", "Together these used 85 vCPU-minutes."]}}